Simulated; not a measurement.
{"series": "Loss of I from FeIₙ as a radical, in the gas", "what_changes": "the number of ligands, n", "about": "These values are gathered from the members' own records, and the series may have further members that aren't given here. A pair of members is compared in the methods that have both. The methods disagree on it if two put it in opposite orders, each by more than any stated margin, and it's otherwise too close to tell if one is within that margin. Signs are counted likewise. A percentage is null where the mean size is within the margin. Agreement between methods doesn't show that they're right.", "quantities": [{"quantity": "the reaction's enthalpy at 298 K, in kJ/mol", "methods_and_checks": ["Single points, in Gaussian bases, on PBE0-D3(BJ) structures, with shared vibrational and spin–orbit terms. CCSD(T) is in a triple-zeta basis, with MP2's correction to quadruple zeta. A member may never have been made. The check that follows covers only the members that are marked as within it. On 30 measured transition metals' bond enthalpies (nearly all to F, Cl or methyl, and none of them to Zr or Hf), ωB97M-V is off by a mean of 18 kJ/mol (4.8%), and passes the marks that were set beforehand."], "members": [{"member": "FeI3", "note": "It's within the check. ωB97M-V's reaction energy is 60 kJ/mol below CCSD(T)'s 173 (both electronic), so the main value is unsure. CCSD(T) is unsure for FeI3, whose T1 diagnostic is 0.051.", "ωB97M-V": 85.8, "PBE0-D3(BJ)": 132.0, "r²SCAN-D4": 186.1, "ωB97M(2)": 143.9, "CCSD(T)": 146.0}, {"member": "FeI2", "note": "It's within the check. ωB97M-V's reaction energy is 54 kJ/mol below CCSD(T)'s 389 (both electronic), so the main value is unsure. The methods disagree on the spin of FeI: the sextet is lower in PBE0-D3(BJ). Every value is for the quartet. CCSD(T) is unsure for FeI, whose T1 diagnostic is 0.091.", "ωB97M-V": 301.5, "PBE0-D3(BJ)": 332.1, "r²SCAN-D4": 329.9, "ωB97M(2)": 319.7, "CCSD(T)": 355.1}, {"member": "FeI", "note": "It's within the check. ωB97M-V's reaction energy is 38 kJ/mol above CCSD(T)'s 205 (both electronic), so the main value is unsure. The methods disagree on the spin of FeI: the sextet is lower in PBE0-D3(BJ). Every value is for the quartet. CCSD(T) is unsure for FeI, whose T1 diagnostic is 0.091.", "ωB97M-V": 210.7, "PBE0-D3(BJ)": 224.8, "r²SCAN-D4": 246.5, "ωB97M(2)": 227.8, "CCSD(T)": 172.8}], "agreement": {"margin": 4.0, "all methods": {"on_each_member's_sign": {"agree": 3, "disagree": 0}, "on_each_pair's_order": {"agree": 3, "disagree": 0}}, "PBE0-D3(BJ) against ωB97M-V": {"on_each_member's_sign": {"agree": 3, "disagree": 0}, "on_each_pair's_order": {"agree": 3, "disagree": 0}, "mean_difference": 30.3, "mean_absolute_difference_as_percent_of_the_mean_size": 15.2, "mean_absolute_difference_in_changes_between_members_as_percent_of_their_mean_size": 14.9}, "r²SCAN-D4 against ωB97M-V": {"on_each_member's_sign": {"agree": 3, "disagree": 0}, "on_each_pair's_order": {"agree": 3, "disagree": 0}, "mean_difference": 54.8, "mean_absolute_difference_as_percent_of_the_mean_size": 27.5, "mean_absolute_difference_in_changes_between_members_as_percent_of_their_mean_size": 33.3}, "ωB97M(2) against ωB97M-V": {"on_each_member's_sign": {"agree": 3, "disagree": 0}, "on_each_pair's_order": {"agree": 3, "disagree": 0}, "mean_difference": 31.1, "mean_absolute_difference_as_percent_of_the_mean_size": 15.6, "mean_absolute_difference_in_changes_between_members_as_percent_of_their_mean_size": 19.0}, "CCSD(T) against ωB97M-V": {"on_each_member's_sign": {"agree": 3, "disagree": 0}, "on_each_pair's_order": {"agree": 3, "disagree": 0}, "mean_difference": 25.3, "mean_absolute_difference_as_percent_of_the_mean_size": 25.4, "mean_absolute_difference_in_changes_between_members_as_percent_of_their_mean_size": 45.5}}}, {"quantity": "the length of the bond that breaks, in Å", "methods_and_checks": ["Relaxed in PBE0-D3(BJ), in the DFT code. On 33 measured gas-phase bond lengths, PBE0-D3(BJ) is off by a mean of 0.009 Å (0.5%), and passes the marks that were set beforehand."], "members": [{"member": "FeI3", "PBE0-D3(BJ)": 2.462}, {"member": "FeI2", "PBE0-D3(BJ)": 2.472}, {"member": "FeI", "PBE0-D3(BJ)": 2.43}]}]}